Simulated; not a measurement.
{"formula": "C6H6AgN3O4", "space_group": "P2_1/c", "property": "effective masses", "method": {"name": "r²SCAN+rVV10 without spin–orbit coupling or phonons, as the bare bands' conductivity masses, averaged over each edge's carriers at 300 K", "program": "The DFT code and BoltzTraP2 26.3.1", "known_error": "We have no test on bands as narrow as its holes', whose masses depend strongly on the functional, and whose real carriers often hop as small polarons, while in our tests the electrons' masses of 12 semiconductors were 8% off HSE06's."}, "notes": ["The layers lie in the bc plane.", "A carrier's mass is the harmonic mean over directions.", "The distance to the next band is the least at one k-point, among the states within 0.1 eV of the edge.", "Values are capped at 50 mₑ. A heavier mass is only rough, and the interpolation's noise can make it far too light.", "Coordinates of k are in the reciprocal axes of the conventional cell.", "The remaining notes are on the crystal's structure and ground state.", "r²SCAN+rVV10 puts Cu's and Ag's filled d levels too high, so such a compound's gap is typically 0.6 to 1.1 eV too narrow, and can close."], "values": {"electron_mass_mₑ": 2.8, "electron_masses_by_direction_mₑ": {"at 9° from [10−1]": 2.5, "at 16° from [101]": 2.8, "along b": 3.5}, "electron_mass_within_layers_mₑ": 3.0, "electron_density_of_states_mass_mₑ": 2.6, "effective_density_of_conduction_states_at_300_K_per_cm3": 1e+20, "conduction_bottom_at": "zone-boundary point k = (0.5, 0, 0)", "distance_to_the_next_conduction_band_eV": 0.0, "hole_mass_mₑ": 5.2, "hole_masses_by_direction_mₑ": {"along c": 2.8, "along b": 4.8, "normal to the bc plane": "over 50"}, "hole_mass_within_layers_mₑ": 3.5, "hole_density_of_states_mass_mₑ": 6.1, "effective_density_of_valence_states_at_300_K_per_cm3": 3.8e+20, "valence_top_at": "Γ", "distance_to_the_next_valence_band_eV": 0.0}, "structure": {"cell": {"a": 7.853, "b": 7.974, "c": 12.518, "beta": 93.63}, "sites": [["Ag", "4e", 0.0444, 0.2291, 0.0348], ["C", "4e", 0.0774, 0.1684, 0.2927], ["C", "4e", 0.1782, 0.6595, 0.2723], ["C", "4e", 0.3252, 0.6499, 0.0994], ["C", "4e", 0.3699, 0.5366, 0.5922], ["C", "4e", 0.4141, 0.0211, 0.6165], ["C", "4e", 0.4478, 0.7053, 0.6181], ["O", "4e", 0.2452, 0.5182, 0.5283], ["O", "4e", 0.3104, 0.1434, 0.6275], ["O", "4e", 0.4297, 0.531, 0.883], ["O", "4e", 0.4498, 0.0854, 0.1427], ["N", "4e", 0.016, 0.6677, 0.1231], ["N", "4e", 0.018, 0.6636, 0.301], ["N", "4e", 0.1796, 0.6629, 0.166], ["H", "4e", 0.2151, 0.1689, 0.3002], ["H", "4e", 0.2918, 0.6523, 0.3253], ["H", "4e", 0.2711, 0.6507, 0.0167], ["H", "4e", 0.3883, 0.2081, 0.1308], ["H", "4e", 0.446, 0.2237, 0.9333], ["H", "4e", 0.5025, 0.7038, 0.7003]], "relaxed_in": "r²SCAN+rVV10", "starting_structure": "a measured one from the Crystallography Open Database"}, "ground_state": {"method": "r²SCAN+rVV10", "program": "dft", "energy_above_hull_meV_per_atom": 221, "magnetic_order": "none"}, "notes_on_the_results": {"notes": ["The valence band comes within 0.02 eV of its top at the zone-boundary point k = (0.5, 0, 0) too.", "Holes, whose edge lies at Γ: 2.77 mₑ along c, 4.78 along b and 150 normal to the bc plane, with a harmonic mean of 5.20. Within the layers the mass runs from 2.77 mₑ along c to 4.78 along b, with a harmonic mean of 3.51. Their band comes within 0.02 eV of that edge at the zone-boundary point k = (0.5, 0, 0), where the gap counts as direct. Their density-of-states mass, with all bands and valleys, is 6.15 mₑ. At the edge's own wavevector, the next band lies 0.28 eV lower. Among the states within 0.1 eV of the edge, that vertical distance falls to zero."]}, "run_times": {"this_property": ["r²SCAN+rVV10 single point with band energies, 6 runs (80 atoms, 12 k-points): from 19 s (bands at 28 k-points) to 2.2 min (bands at 180 k-points) on 16 vCPUs, summing to 6.0 min.", "BoltzTraP2, band interpolation and Boltzmann transport (80 atoms, 8 bands, 438 irreducible k-points): 9 s on 4 vCPUs (AMD EPYC).", "Together these used 97 vCPU-minutes."]}}